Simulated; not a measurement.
{"material": "amorphous SiO₂/largely crystalline HfO₂ with an oxide layer of 75% Sn and 25% Mg", "family": "dipole layers between amorphous silica and largely crystalline hafnia", "design": {"dopant": "Sn", "codopant": "Mg", "share": 25}, "added_cations_1e14_per_cm2": {"Mg": 1.81, "Sn": 5.44}, "method": "Learned potentials made this structure. NEP89 quenched the two films, and PET-MAD relaxed them, and then, with every mass set to 25 u, melted the middle of the stack at 5000 K, held it at 3200 K for 4.5 ps, cooled it to 1400 K in 9 ps and then to 100 K, and relaxed it. r²SCAN at 500 eV (PAW, Γ point, dipole correction) then relaxed it for up to 12 steps, towards 0.12 eV/Å. Atoms tagged 0 stayed where the potentials put them, and those tagged 2 moved as one body. The undoped stacks' and crystalline oxides' values were calculated beforehand in the DFT code, with the same PAW files. A threshold shift is the vacuum step of a blank, which is the same stack with a layer of HfO₂, less this stack's.", "check_against_measurements": "This method missed its check: for six elements, differences between mean shifts were 0.32 V off, where 0.25 was allowed and predicting no change gives 0.44. That supports a large change's direction, and not its size. The other quantities are unchecked. No measured shift was compared for Sn.", "limits": "There is no silicon channel, gate metal or fixed charge, and the layer was put at the interface by hand. The potentials have no explicit long-range electrostatics. PET-MAD's energies favour large dipoles more than r²SCAN's do, so it probably exaggerates differences between layers. The slab's free faces can set its gap. The melt's height is fixed by an assumed volume for each oxide, which the added thickness mostly repeats.", "note": "This is one small glass. Its step scatters from glass to glass by 0.6 to 1.2 V, depending on the layer, so only the mean of many is a prediction. A state's shares are as the DFT code divides it among the atoms, and another division would give other shares.", "zero_of_the_shifts": "The blank only adds HfO₂ to HfO₂, which should shift nothing, yet its vacuum step lies 0.26 ± 0.05 V from that of the stack with no layer, for an unknown cause. So the zero of these shifts is unsure by about that much, and those from the blank were mostly more negative than the measured ones. This layer's mean shift is negative from the blank and positive from the stack with no layer, so the calculation doesn't show which way it moves a threshold.", "threshold_shift_of_all_cells_V": {"mean": -0.098, "standard_error": 0.077, "cells": 116, "mean_from_the_stack_with_no_layer": 0.179}, "r2SCAN": {"vacuum_step_hafnia_less_silica_eV": -1.87, "slab_gap_eV": 3.225, "highest_filled_state_shares": {"Si": 0.0, "O": 0.96, "Hf": 0.02, "Sn": 0.02, "Mg": 0.0}, "lowest_empty_state_shares": {"Si": 0.02, "O": 0.6, "Hf": 0.05, "Sn": 0.31, "Mg": 0.02}, "threshold_shift_V": -0.212, "largest_force_left_eV_per_angstrom": 0.109, "dopants": {"Mg": {"effective_coordination_number": 4.82, "oxygen_bond_angstrom": 2.096, "share_of_its_oxygens_on_Si": 0.3, "share_of_its_oxygens_on_Hf": 0.4}, "Sn": {"effective_coordination_number": 4.79, "oxygen_bond_angstrom": 2.031, "share_of_its_oxygens_on_Si": 0.36, "share_of_its_oxygens_on_Hf": 0.45}}, "Si_O_Si_bridges": 44, "oxygens_on_one_Si": 8, "O_O_bonds": 0}, "structure_from_the_learned_potentials": {"cell_angstrom": [10.5, 10.5, 29.0], "elements": "Si Si Si O O Si O Si O O O O O Si O Si O Si O O O Si O O Si O O O O O Si Si Si O Si Si O Si O O O O Si O Si O O O O O Si Si O O O Si Si O O O Si O O Si O O O O O O O O Hf O O O Hf O O O O O O O O O O O Hf Hf O O O O Hf O Hf Hf Hf Hf Hf O O O O Hf O Hf O Hf Hf O O O O Hf O O Hf O Hf Hf Hf O O Hf Hf O Hf Hf O O O O Hf O O O O O O O O O Sn O Mg O O O O O O O O Sn O Sn Sn O Mg O O Sn O Sn", "tags": "1000001001111010101000100000111111001100000110100011111111101111011010001222122122122221111112211121212112121222112111222112211122122121112212211111111111111111111111", "positions_angstrom": [[4.508, 6.174, 11.701], [4.351, 6.326, 8.842], [2.448, 8.462, 7.993], [2.838, 4.144, 6.153], [7.627, 9.33, 5.295], [5.653, 1.527, 7.742], [5.4, 0.495, 8.92], [7.677, 0.293, 5.99], [6.146, 0.677, 6.423], [5.446, 4.933, 11.174], [7.732, 3.644, 11.22], [3.688, 6.452, 10.329], [5.511, 7.432, 11.959], [7.079, 5.138, 6.095], [7.139, 9.168, 10.985], [1.261, 4.443, 6.403], [1.956, 3.422, 10.448], [0.442, 7.311, 6.344], [4.465, 9.47, 10.795], [1.574, 8.473, 6.61], [0.241, 3.421, 5.602], [9.214, 2.897, 5.918], [10.112, 4.304, 16.229], [8.537, 1.519, 5.259], [8.112, 7.9, 5.925], [5.745, 7.101, 8.684], [7.882, 7.853, 7.546], [10.353, 6.924, 7.794], [9.977, 3.806, 10.194], [9.566, 9.946, 11.754], [0.222, 7.289, 9.372], [8.629, 8.67, 11.442], [7.047, 5.096, 11.199], [0.843, 5.959, 10.068], [7.291, 6.694, 8.535], [4.309, 4.074, 6.832], [7.044, 4.149, 15.756], [5.688, 9.025, 11.756], [3.362, 9.729, 8.341], [4.557, 2.524, 7.144], [8.149, 4.062, 5.534], [8.451, 0.153, 7.407], [8.473, 1.536, 8.276], [9.486, 7.873, 10.283], [4.077, 10.452, 9.594], [7.405, 5.312, 7.687], [1.38, 8.412, 9.242], [3.285, 7.091, 7.907], [7.002, 2.208, 8.346], [9.685, 7.836, 5.491], [2.004, 0.989, 14.015], [9.302, 3.49, 11.633], [7.634, 6.127, 10.057], [9.756, 4.393, 12.892], [9.634, 1.969, 12.064], [7.548, 6.834, 13.736], [9.863, 0.815, 10.967], [8.877, 1.053, 9.739], [0.726, 10.486, 14.379], [4.376, 4.826, 8.266], [2.093, 1.85, 10.909], [2.268, 1.472, 12.486], [0.854, 0.95, 10.383], [0.878, 4.387, 9.648], [0.984, 4.418, 8.023], [3.359, 1.279, 10.124], [3.152, 10.483, 14.667], [9.368, 2.627, 7.516], [5.572, 9.768, 13.171], [7.318, 6.586, 5.361], [1.026, 5.926, 5.765], [5.529, 4.662, 5.906], [1.513, 9.94, 19.685], [3.919, 6.449, 21.919], [6.406, 1.203, 23.678], [3.919, 9.949, 21.92], [6.61, 2.901, 19.581], [6.449, 6.45, 21.721], [1.202, 6.445, 21.742], [5.356, 4.788, 20.002], [6.405, 4.701, 23.675], [3.607, 1.196, 23.738], [5.267, 1.26, 19.984], [8.846, 8.197, 23.741], [1.161, 4.696, 23.698], [6.406, 8.206, 23.671], [9.176, 2.942, 21.926], [8.079, 9.94, 18.065], [6.713, 9.925, 19.604], [4.122, 8.247, 18.264], [5.347, 8.164, 19.997], [7.886, 4.586, 19.516], [4.567, 8.443, 16.085], [6.448, 9.956, 21.717], [2.458, 6.447, 23.321], [7.673, 2.335, 17.82], [1.538, 6.507, 19.626], [9.493, 4.912, 18.266], [10.293, 1.194, 22.221], [9.272, 1.08, 18.54], [7.699, 9.948, 23.306], [0.12, 8.122, 20.078], [1.203, 9.948, 21.74], [10.071, 8.782, 16.234], [0.111, 4.803, 20.059], [2.458, 2.945, 23.321], [7.888, 8.15, 19.769], [10.29, 4.694, 22.224], [7.363, 5.616, 12.701], [7.699, 6.447, 23.308], [2.458, 9.947, 23.322], [9.175, 9.945, 21.924], [0.05, 9.954, 18.426], [2.638, 1.168, 19.634], [6.45, 2.946, 21.718], [1.465, 2.939, 19.656], [4.299, 5.248, 16.111], [8.503, 2.264, 14.657], [7.698, 2.944, 23.307], [3.606, 8.197, 23.738], [5.037, 4.699, 22.202], [4.124, 4.923, 18.108], [6.794, 6.429, 19.599], [1.203, 2.941, 21.739], [3.921, 2.948, 21.922], [9.398, 8.268, 18.24], [4.098, 1.282, 18.162], [8.137, 6.47, 17.807], [5.036, 8.2, 22.2], [5.038, 1.199, 22.201], [2.423, 2.727, 17.645], [1.162, 8.198, 23.698], [8.845, 4.694, 23.739], [6.176, 7.063, 14.619], [10.292, 8.197, 22.223], [0.18, 6.527, 18.12], [10.389, 2.989, 18.363], [8.49, 6.229, 14.92], [1.162, 1.198, 23.698], [8.848, 1.193, 23.74], [10.035, 1.179, 16.592], [9.176, 6.446, 21.929], [3.605, 4.698, 23.736], [5.203, 10.032, 18.183], [1.514, 9.162, 15.818], [2.588, 9.752, 17.557], [9.255, 0.037, 15.183], [3.728, 5.945, 13.079], [5.525, 6.518, 18.0], [7.167, 0.116, 15.383], [5.082, 3.051, 18.155], [2.619, 4.621, 19.564], [8.348, 7.993, 12.912], [2.7, 8.311, 19.809], [2.193, 7.53, 14.99], [0.795, 2.674, 16.427], [2.913, 6.598, 18.04], [5.201, 10.102, 15.094], [8.814, 4.248, 14.642], [1.808, 2.396, 14.79], [6.766, 6.044, 16.313], [7.811, 1.182, 20.014], [5.011, 1.379, 16.143], [6.954, 2.114, 15.96], [0.121, 1.235, 20.154], [4.025, 6.767, 14.881]]}, "structure_after_r2SCAN": {"cell_angstrom": [10.5, 10.5, 29.0], "elements": "Si Si Si O O Si O Si O O O O O Si O Si O Si O O O Si O O Si O O O O O Si Si Si O Si Si O Si O O O O Si O Si O O O O O Si Si O O O Si Si O O O Si O O Si O O O O O O O O Hf O O O Hf O O O O O O O O O O O Hf Hf O O O O Hf O Hf Hf Hf Hf Hf O O O O Hf O Hf O Hf Hf O O O O Hf O O Hf O Hf Hf Hf O O Hf Hf O Hf Hf O O O O Hf O O O O O O O O O Sn O Mg O O O O O O O O Sn O Sn Sn O Mg O O Sn O Sn", "tags": "1000001001111010101000100000111111001100000110100011111111101111011010001222122122122221111112211121212112121222112111222112211122122121112212211111111111111111111111", "positions_angstrom": [[4.652, 6.366, 11.701], [4.351, 6.326, 8.842], [2.448, 8.462, 7.993], [2.838, 4.144, 6.153], [7.627, 9.33, 5.295], [5.653, 1.527, 7.742], [5.481, 0.404, 8.854], [7.677, 0.293, 5.99], [6.146, 0.677, 6.423], [5.578, 5.073, 11.302], [7.845, 3.745, 11.323], [3.761, 6.49, 10.353], [5.686, 7.628, 11.826], [7.079, 5.138, 6.095], [7.235, 9.414, 10.822], [1.261, 4.443, 6.403], [2.096, 3.619, 10.374], [0.442, 7.311, 6.344], [4.481, 9.661, 10.844], [1.574, 8.473, 6.61], [0.241, 3.421, 5.602], [9.214, 2.897, 5.918], [10.64, 4.828, 16.017], [8.537, 1.519, 5.259], [8.112, 7.9, 5.925], [5.745, 7.101, 8.684], [7.882, 7.853, 7.546], [10.353, 6.924, 7.794], [10.053, 3.809, 10.145], [9.776, 10.062, 11.619], [0.222, 7.344, 9.339], [8.72, 8.899, 11.267], [7.178, 5.205, 11.25], [0.826, 6.031, 10.071], [7.291, 6.694, 8.535], [4.309, 4.074, 6.832], [7.489, 4.602, 15.643], [5.825, 9.236, 11.655], [3.362, 9.729, 8.341], [4.557, 2.524, 7.144], [8.149, 4.062, 5.534], [8.451, 0.153, 7.407], [8.473, 1.536, 8.276], [9.471, 7.991, 10.148], [4.112, 10.506, 9.53], [7.405, 5.312, 7.687], [1.394, 8.445, 9.238], [3.285, 7.091, 7.907], [7.002, 2.208, 8.346], [9.685, 7.836, 5.491], [2.428, 1.417, 13.847], [9.438, 3.591, 11.622], [7.709, 6.168, 10.039], [10.038, 4.598, 12.728], [9.77, 2.072, 12.064], [7.799, 7.108, 13.609], [10.024, 0.973, 10.912], [8.968, 1.14, 9.731], [1.153, 10.934, 14.204], [4.376, 4.826, 8.266], [2.292, 2.047, 10.753], [2.674, 1.747, 12.294], [1.011, 1.15, 10.347], [0.917, 4.477, 9.624], [0.984, 4.418, 8.023], [3.46, 1.442, 9.848], [3.571, 10.954, 14.575], [9.368, 2.627, 7.516], [5.845, 9.986, 13.071], [7.318, 6.586, 5.361], [1.026, 5.926, 5.765], [5.529, 4.662, 5.906], [2.121, 10.492, 19.48], [4.588, 7.019, 21.725], [7.075, 1.773, 23.484], [4.588, 10.519, 21.727], [7.232, 3.446, 19.391], [7.118, 7.02, 21.527], [1.87, 7.015, 21.548], [5.985, 5.336, 19.826], [7.074, 5.27, 23.482], [4.276, 1.765, 23.545], [5.9, 1.805, 19.795], [9.515, 8.767, 23.548], [1.83, 5.266, 23.504], [7.075, 8.776, 23.477], [9.845, 3.512, 21.733], [8.644, 10.507, 17.865], [7.31, 10.493, 19.406], [4.7, 8.783, 18.097], [5.978, 8.712, 19.8], [8.497, 5.123, 19.306], [5.028, 8.914, 15.958], [7.117, 10.526, 21.523], [3.127, 7.016, 23.128], [8.222, 2.817, 17.622], [2.134, 7.07, 19.44], [10.094, 5.471, 18.073], [10.962, 1.764, 22.028], [9.868, 1.626, 18.346], [8.368, 10.517, 23.112], [0.747, 8.676, 19.889], [1.872, 10.517, 21.547], [10.544, 9.32, 16.087], [0.718, 5.362, 19.857], [3.127, 3.515, 23.127], [8.494, 8.71, 19.579], [10.96, 5.264, 22.03], [7.604, 5.8, 12.699], [8.368, 7.017, 23.114], [3.127, 10.516, 23.128], [9.844, 10.515, 21.731], [0.609, 10.495, 18.269], [3.248, 1.732, 19.459], [7.12, 3.515, 21.525], [2.048, 3.486, 19.46], [4.688, 5.649, 16.009], [8.957, 2.681, 14.592], [8.368, 3.513, 23.114], [4.275, 8.766, 23.544], [5.706, 5.269, 22.008], [4.689, 5.429, 17.984], [7.395, 6.987, 19.401], [1.872, 3.51, 21.546], [4.59, 3.518, 21.729], [9.969, 8.811, 18.059], [4.675, 1.829, 17.997], [8.712, 7.01, 17.629], [5.705, 8.77, 22.006], [5.707, 1.769, 22.008], [2.987, 3.278, 17.453], [1.831, 8.768, 23.505], [9.514, 5.263, 23.546], [6.485, 7.384, 14.523], [10.961, 8.767, 22.03], [0.773, 7.083, 17.922], [10.967, 3.548, 18.157], [8.87, 6.65, 14.75], [1.831, 1.768, 23.505], [9.517, 1.763, 23.546], [10.661, 1.696, 16.406], [9.845, 7.016, 21.736], [4.274, 5.268, 23.543], [5.77, 10.58, 17.998], [1.98, 9.698, 15.696], [3.112, 10.285, 17.419], [9.717, 0.62, 15.005], [3.922, 6.274, 13.115], [6.096, 7.031, 17.811], [7.567, 0.573, 15.197], [5.681, 3.581, 17.972], [3.214, 5.158, 19.417], [8.47, 8.252, 12.726], [3.312, 8.873, 19.655], [2.614, 8.026, 14.943], [1.373, 3.226, 16.224], [3.502, 7.14, 17.9], [5.621, 10.553, 14.951], [9.238, 4.671, 14.533], [2.271, 2.872, 14.541], [7.286, 6.524, 16.197], [8.444, 1.747, 19.842], [5.439, 1.874, 15.952], [7.367, 2.577, 15.822], [0.746, 1.808, 19.949], [4.392, 7.18, 14.826]]}, "run_times": ["melt and quench of 2 cells with the learned potential PET-MAD, 64 runs (166 atoms): 2,126 to 6,181 s each on 4 vCPUs (AMD EPYC, Intel Xeon).", "r²SCAN relaxation, 127 runs (166 atoms): 137 to 1,280 s each on 16 vCPUs (AMD EPYC, Intel Xeon).", "HSE06 single point, 4 runs (166 atoms): 487 to 764 s each on 16 vCPUs (AMD EPYC, Intel Xeon)."]}